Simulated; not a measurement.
{"title": "Diffusion of Ir through Mo₃Si, by Mo vacancies", "series": ["Guests in Mo₃Si, on the Mo site", "Ir in silicides, on a metal's site"], "method": "Plane-wave PAW DFT in our DFT code, in a neutral periodic cell of the ideal crystal, of fixed size, at 0 K, with no zero-point energy or spin–orbit coupling. The learned potential PET-MAD-S 1.6 proposed starting structures, and gives none of the values. r²SCAN relaxed them with quicker settings: a 2×2×2 k-mesh, a smearing of 0.2 eV, coarser grids, larger cores for a host's late metals, and plane waves that fade out around 390 eV. r²SCAN's energies are single points at those structures, on a 5×5×5 mesh (interpolated from a coarser one) with that cutoff at 570 eV and a search for lower electronic and magnetic states, and are extrapolated from a smearing of 0.1 eV to none. PBEsol, RPBE and optB86b-vdW gave single points on the coarse mesh, with spin only where r²SCAN has moments and with those structures stretched to each one's own lattice, and take r²SCAN's correction for the mesh.", "search": "The potential found 8 forms and tried 55 paths between them. r²SCAN then made 9 relaxations, screened the saddles that could matter by single points, and made 3 climbing-image elastic bands, from bent starts. No saddle's vibrations were calculated. The search allows one vacancy, within 4.6 Å of the guest, and at most one host atom on a wrong site, so it leaves out clusters of vacancies. This is diffusion through the perfect lattice, while in a real film grain boundaries are often much faster.", "definitions": "The migration barrier is the highest saddle of the lowest path found on which the guest can travel without end, over the defect's lowest form. The pair has to travel as a whole, so the vacancy must also get round the guest, or leave it and come back. A binding energy is positive where the two attract. The activation energies are the highest saddle over the lone guest on its site, with and without the cost of making the vacancy, and hold at low temperature while few guests are paired. But where a vacancy costs less than the binding energy, most guests on these sites are paired in equilibrium, so the one with equilibrium vacancies counts from the pair, and equals the migration barrier. Clusters aren't allowed for. A guest that prefers another sort of site has to pay that difference too. A removed host atom goes to a reservoir at either of two limits. Each is where the host meets that pure element (body-centred cubic Mo; diamond-cubic Si) or, if that comes first, where the other element's vacancies cost nothing. Each method has its own limits, which are named as in r²SCAN. These are outer bounds, which ignore antisites, the host's other compounds and any that the guest would form. A relaxation volume is by how much the defect would swell a free crystal, and directions are on the conventional cell's three axes.", "known_errors": "Against measurements, the main method's activation energies with equilibrium vacancies, taken at a pure element's chemical potential or midway between the two and not at these records' narrower limits, were 51% off on average (2.25 eV, and at worst 101% too high, for Mo in MoSi₂) for 10 cases in TiC, ZrC, NbC, NiAl, MoSi₂, TiSi₂, CoSi₂ and TiN, and 9 were too high. That misses our mark for the values. The other functionals erred alike. The cell's size and the search's limits explain a part. The rest, which wasn't tested, is probably that real samples are off stoichiometry, and diffuse by clusters of defects or along boundaries. So diffusion in a real film may be many decades faster. The barrier wasn't checked apart from the other terms. In tests, a final mesh 1.6 times as dense moved 9 barriers by 0.01 eV on average (0.4% of their size, and 0.03 eV at most), and 21 vacancies' formation energies by 0.03 eV on average (1.4% of their size, and 0.13 eV at most). Cells of twice the size moved 14 barriers by 0.09 eV on average (3.0% of their size, and 0.39 eV at most), and 12 vacancies' formation energies by 0.07 eV on average (2.3% of their size, and 0.29 eV at most). VASP in our DFT code's place moved 7 barriers by 0.01 eV on average (0.3% of their size, and 0.02 eV at most), and 4 vacancies' formation energies by 0.01 eV on average (0.3% of their size, and 0.02 eV at most). The search can miss a lower path or form. Of 53 routes that a test searched again, twice as hard and with other potentials, 4 ended with a saddle or a resting form over 0.1 eV lower, and 2 with one that much higher, by up to 23% of the barrier. Binding energies are less sure in proportion. The denser mesh moved 7 of them by 0.03 eV on average (9% of their size, and 0.06 eV at most), and the larger cells moved 10 by 0.04 eV (10%, and 0.14 eV at most).", "doubts": ["Some of these results are doubtful; see the notes after them."], "host": {"name": "Mo₃Si", "structure": "Cr₃Si type (A15)", "space_group": "Pm-3n (223)", "r²SCAN lattice constants, Å": [4.884, 4.884, 4.884], "r²SCAN bulk modulus, GPa": 264, "supercell": "128 sites, at least 13.81 Å from their images", "formation energy, eV per atom": {"r²SCAN": -0.33, "PBEsol": -0.37, "RPBE": -0.31, "optB86b-vdW": -0.31}, "r²SCAN mean Bader charges, e": {"Mo": 0.2, "Si": -0.62}, "r²SCAN chemical potentials, in eV from the pure elements'": {"Mo-rich": {"Mo": 0.0, "Si": -1.32}, "Si-rich": {"Mo": -0.44, "Si": 0.0}}}, "values": {"migration barrier, eV": {"r²SCAN": 3.01, "PBEsol": 2.99, "RPBE": 2.74, "optB86b-vdW": 2.83}, "vacancy's formation energy, eV": {"against pure Mo": {"r²SCAN": 2.22, "PBEsol": 2.33, "RPBE": 2.03, "optB86b-vdW": 2.16}, "Mo-rich": {"r²SCAN": 2.22, "PBEsol": 2.33, "RPBE": 2.03, "optB86b-vdW": 2.16}, "Si-rich": {"r²SCAN": 1.78, "PBEsol": 1.83, "RPBE": 1.62, "optB86b-vdW": 1.75}}, "activation energy with equilibrium vacancies, eV": {"Mo-rich": {"r²SCAN": 4.39, "PBEsol": 4.48, "RPBE": 3.98, "optB86b-vdW": 4.15}, "Si-rich": {"r²SCAN": 3.95, "PBEsol": 3.98, "RPBE": 3.57, "optB86b-vdW": 3.75}}, "binding energy of the lowest pair, eV": {"r²SCAN": 0.84, "PBEsol": 0.84, "RPBE": 0.79, "optB86b-vdW": 0.84}, "activation energy at a fixed concentration of vacancies, eV": {"r²SCAN": 2.17, "PBEsol": 2.15, "RPBE": 1.95, "optB86b-vdW": 1.99}, "r²SCAN binding energy of a pair 4.57 Å apart, partly with the quicker settings, eV": 0.17, "the path's highest hop that moves the guest": {"in which": "the guest moves 3.01 Å", "its top over the lowest pair, eV": {"r²SCAN": 2.12, "PBEsol": 2.15, "RPBE": 1.9, "optB86b-vdW": 1.99}}, "directions": "That barrier is for travel along [0 1 0] or any equivalent. A vacancy that goes further than 4.6 Å from the guest wasn't tried, and might open more directions at that barrier.", "migration barrier in all three dimensions (an upper bound), eV": {"r²SCAN": 3.1, "PBEsol": 3.07, "RPBE": 2.81, "optB86b-vdW": 2.91}, "agreement": "r²SCAN, PBEsol, RPBE and optB86b-vdW put the migration barrier from 2.74 to 3.01 eV, a spread of 9% of r²SCAN's value."}, "rates": {"about": "Each is log₁₀ of a rate in s⁻¹, as ν exp(−E/kT) with that functional's energy. ν is 4 THz, the frequency in a sine-shaped well of the limiting hop's r²SCAN height, length and mass. That leaves out the entropy and the number of equivalent hops, which can add two or more decades, and an error of 0.1 eV is 0.75 decades at 400 °C.", "one pair's passages over the highest saddle": {"100 °C": {"r²SCAN": -28.1, "PBEsol": -27.8, "RPBE": -24.4, "optB86b-vdW": -25.7}, "400 °C": {"r²SCAN": -9.9, "PBEsol": -9.8, "RPBE": -7.9, "optB86b-vdW": -8.6}, "800 °C": {"r²SCAN": -1.5, "PBEsol": -1.5, "RPBE": -0.3, "optB86b-vdW": -0.7}}}, "the lowest form, in r²SCAN": {"form": "The guest is on a site of Mo, 0.27 Å from its centre. Empty site: Mo (2.2 Å from the guest).", "guest's nearest atoms' distances, Å": {"Si": [2.54, 2.54, 2.86, 2.86], "Mo": [2.61, 2.9, 2.9, 2.9, 2.9, 3.09, 3.09, 3.09, 3.09]}, "guest's Bader charge, e": -1.04, "guest's Bader volume, Å³": 20.4, "guest's moment, μB": 0.0, "relaxation volume, Å³": -7.7, "atoms around the guest (x y z from it, Å)": "Si -1.00 0.00 -2.34; Si -1.00 0.00 2.34; Mo 2.61 0.00 0.00; Si 1.48 2.44 0.00; Si 1.48 -2.44 0.00; Mo -0.95 -2.46 -1.22; Mo -0.95 -2.46 1.22; Mo -0.95 2.46 -1.22; Mo -0.95 2.46 1.22; Mo 1.48 1.22 -2.43; Mo 1.48 -1.22 -2.43; Mo 1.48 -1.22 2.43; Mo 1.48 1.22 2.43"}, "the highest saddle, in r²SCAN": {"on a hop in which": "an atom of Mo moves 3.03 Å", "that atom's nearest atoms' distances, Å": {"Si": [2.41, 2.43], "Mo": [2.49, 2.49, 2.93, 2.98], "Ir": [2.58]}, "guest's nearest atoms' distances, Å": {"Si": [2.47, 2.64, 2.96, 3.03], "Mo": [2.58, 2.58, 2.75, 2.84, 2.88, 3.0, 3.04, 3.11]}, "guest's Bader charge, e": -1.2, "guest's Bader volume, Å³": 19.7, "guest's moment, μB": 0.0, "relaxation volume, Å³": -3.0, "atoms around the guest (x y z from it, Å)": "Si 1.10 -2.20 0.22; Mo 1.93 0.99 1.39; Mo -2.57 0.17 0.24; Si -1.39 0.15 -2.24; Mo 1.05 -1.08 -2.30; Mo 1.07 1.37 -2.25; Mo -1.39 -2.31 -1.02; Si 0.99 2.79 0.07; Mo -1.38 -2.25 1.44; Si -1.38 0.17 2.69; Mo 1.02 -0.91 2.71; Mo -1.39 2.59 -1.02; Mo -1.35 2.55 1.43"}, "path": {"about": "Energies here are r²SCAN's with the quicker settings, over form A, which is the lowest with the final ones. These hops can be repeated without end, and each round advances the guest by 2.44 Å along [0 1 0] on average.", "forms": {"A": {"energy, eV": 0.0, "form": "The guest is on a site of Mo, 0.27 Å from its centre. Empty site: Mo (2.2 Å from the guest)."}, "B": {"energy, eV": 0.31, "form": "The guest is on a site of Mo, 0.03 Å from its centre. Empty site: Mo (3.0 Å from the guest)."}}, "hops": [{"from": "A", "to": "B", "in which": "an atom of Mo moves 3.03 Å", "top, eV": 2.93}, {"from": "B", "to": "B", "in which": "the guest moves 3.01 Å", "top, eV": 2.04}, {"from": "B", "to": "A", "in which": "an atom of Mo moves 3.03 Å", "top, eV": 2.93}]}, "notes_on_the_results": {"doubts": ["A host atom's hop limits the path, and atoms can take wrong sites well under its top. Cycles with two host atoms on wrong sites weren't tried, so the barrier is an upper bound."]}, "run_times": ["r²SCAN relaxation of the perfect supercell, in our DFT code (128 atoms): 153 s on 16 vCPUs (Intel Xeon).", "r²SCAN single points at the full cutoff, on the fine mesh with a search for lower electronic states, and on the coarse mesh, in our DFT code, 7 runs (127 to 128 atoms): 47 to 61 s each on one H100.", "single points in PBEsol, RPBE, optB86b-vdW, in our DFT code, 4 runs (127 to 128 atoms): 14 to 48 s each on one H100.", "relaxations of a reference crystal or molecule in each functional, in our DFT code, 8 runs (1 to 8 atoms): 8 to 32 s each on 8 vCPUs (AMD EPYC, AMD EPYC 9755, Intel Xeon).", "a search for forms and paths with the learned potential PET-MAD-S 1.6, which only proposes structures (127 atoms): 752 s on 8 vCPUs (AMD EPYC).", "a stretch of the search for the lowest path, which is many r²SCAN relaxations and elastic bands, in our DFT code (127 atoms): 120 s on one H100.", "a search for single sites' forms with the learned potential PET-MAD-S 1.6, which only proposes structures, 2 runs (127 to 128 atoms): 115 to 691 s each on 4 vCPUs (AMD EPYC).", "r²SCAN relaxations of one site, in our DFT code, 2 runs (127 to 128 atoms): 131 to 300 s each on 8 vCPUs (AMD EPYC, AMD EPYC 9755)."]}